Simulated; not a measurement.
{"formula": "Zn3MnS4", "space_group": "P-43m", "property": "refractive index and optical absorption", "method": {"name": "r²SCAN by independent particles, moved to HSE06's gap, without excitons, local fields, phonons or spin–orbit coupling", "program": "dft", "known_error": "We have no test on magnets, and in our tests on 54 other crystals with direct gaps over 1.2 eV, it missed the refractive index measured below the gap by 3% on average."}, "notes": ["In a magnet one shift for all transitions is crude, and those within an ion's own shell, which colour many such crystals, are missing. Its magnetic order, with its orbitals, has less symmetry than the given structure, and so adds to any difference between polarisations. Domains, or warmth, would average that part out.", "The onsets share the error of HSE06's gap. In our tests on eight chalcogenides of divalent manganese, HSE06 missed the measured gap by 0.3 eV on average, and was about 1 eV too narrow in the one oxide.", "The remaining notes are on the crystal's structure and ground state.", "r²SCAN can choose the wrong magnetic order, or give one to a crystal that really has none."], "caution": "Some of these results are doubtful; see the notes after them.", "values": {"refractive_index_at_long_wavelengths": 2.28, "electronic_permittivity": 5.2, "refractive_index_at_589_nm": 2.38, "abbe_number": 18, "onset_of_direct_absorption_at_1_per_μm_eV": 3.25, "onset_above_band_gap_eV": 0.06, "onset_of_direct_absorption_at_10_per_μm_eV": 4.09, "direct_absorption_at_589_nm_per_μm": 0, "efficiency_of_an_ideal_solar_cell_0.5_μm_thick_by_direct_absorption_percent": 2.4}, "structure": {"cell": {"a": 5.44}, "sites": [["Zn", "3c", 0, 0.5, 0.5], ["Mn", "1a", 0, 0, 0], ["S", "4e", 0.2546, 0.2546, 0.2546]], "relaxed_in": "r²SCAN", "starting_structure": "a calculated one from the Alexandria database"}, "ground_state": {"method": "r²SCAN", "program": "dft", "energy_above_hull_meV_per_atom": 17, "magnetic_order": "antiferromagnetic"}, "notes_on_the_results": {"notes": ["Every transition is moved up by 0.80 eV, which makes the least direct gap 3.20 eV, as in HSE06. That is also its band gap, to within 0.02 eV.", "The transition across r²SCAN's least direct gap is allowed: its Kane energy 2|p|²/m is 3.47 eV, as a mean over polarisations. That is summed over the 2 transitions within about 0.03 eV of the lowest.", "Some polarisation reaches 1 per μm at 3.23 eV, and at 3.46 eV all of them do, a spread of 0.24 eV.", "Up to 10 eV, the mean ε₂, smoothed by 0.1 eV, has peaks of 8.3 at 7.0 eV and 8.2 at 8.5 eV.", "Sunlight (AM1.5G) offers 1.1 mA/cm² above the band gap of 3.19 eV, of which a film 500 nm thick on a mirror, with no reflection at its front, absorbs 0.9. With only the radiative loss of a perfect absorber with that gap, a film's efficiency would be 2.4%.", "The order of its spins splits polarisations that the given structure makes alike, so the spread of the onsets is unsure, and the birefringence may owe something to that order.", "The remaining notes are on the crystal's structure and ground state.", "Another structure of this formula, one from the Materials Project in space group P3m1, lies 6 meV per atom below the crystal.", "Without a U, the gap in r²SCAN of a compound with moments on an open d shell can be several times too narrow."]}, "run_times": {"this_property": ["HSE06 single point with band energies (16 atoms, 36 k-points, bands at 4 k-points, spin-polarised): 35 s on 16 vCPUs (AMD EPYC).", "r²SCAN single point with independent-particle optics (16 atoms, 128 k-points, 147 bands, k·p interpolation between the k-points, spin-polarised): 3.0 min on 4 vCPUs (AMD EPYC).", "r²SCAN single point with independent-particle optics (16 atoms, 128 k-points, 1 k-point for the optics, 36 empty bands, spin-polarised): 66 s on 4 vCPUs (AMD EPYC).", "Together these used 26 vCPU-minutes."]}}